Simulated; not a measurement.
{"formula": "K2AlF5·H2O", "space_group": "Cmcm", "property": "point defect", "of": {"defect": "Si on Al's site"}, "method": {"name": "r²SCAN supercell at one k-point, searched from several starting structures in PBEsol, relaxed in VASP, given its energies by single points in our DFT code, corrected for its size, and set against HSE06's band edges", "program": "VASP 6.6.1 for the supercells' structures, with our DFT code for their energies, our DFT code for the band edges and the permittivity, and pydefect 0.10.1 for the correction", "known_error": "Twenty donors' levels were 0.15 eV from measured ones on average, but the seven deeper than 0.1 eV were 0.4 off and the worst 1.4; formation energies were 0.5 eV off for Schottky and Frenkel pairs, nearly all in halides, and a like calculation of neutral oxygen vacancies was 0.8 eV off. All those tests but the oxygen vacancies' had VASP's energies for the supercells, and not our DFT code's. The cells weren't relaxed again in our DFT code, which would usually change the energies only slightly."}, "notes": ["Charges from +1 to −1 were calculated, in a supercell of 88 atoms whose images lie 11.0 Å apart. There, at one mean-value k-point, away from Γ, VASP relaxed twelve defect structures with PBEsol, and then, with r²SCAN, the best at each charge that the defect held. A relaxation stops, often at its first step in the second functional, once it is predicted to gain under 4 meV more in the first or 8 meV in the second, and that gain is counted. One that runs out of steps may have up to 50 meV left. The size correction (after Kumagai and Oba) uses a static permittivity of 5.5 to 6.1 by axis.", "The remaining notes are on the crystal's structure and ground state.", "The gap in r²SCAN is typically 20 to 30% too narrow, by our tests."], "caution": "Some of these results are doubtful; see the notes after them.", "values": {"host_band_gap_eV": 8.35, "stable_charges": null, "transition_levels": [{"charges": "+1/0", "above_valence_band_eV": null, "below_conduction_band_eV": null}, {"charges": "0/-1", "above_valence_band_eV": null, "below_conduction_band_eV": null}], "formation_energy_with_fermi_level_at_valence_band_top_eV": {"+1": -2.9, "0": null, "-1": 11.07}, "formation_energy_with_fermi_level_in_mid_gap_eV": 1.28, "growth_for_these_energies": {"favours_the_defect": "most", "chemical_potentials_from_elements_at_0_K_eV": {"Si": -5.63, "Al": -6.35}, "in_equilibrium_with": ["H₂ gas at 1000 K and 1 bar", "solid H₂O from the Materials Project", "solid SiO₂ from the Materials Project", "solid K₃AlF₆ from the Materials Project", "solid K₂SiF₆ from the Materials Project"]}, "unpaired_electrons": {"+1": 0, "0": 1, "-1": 0}}, "structure": {"cell": {"a": 9.045, "b": 7.992, "c": 7.489}, "sites": [["K", "8g", 0.2161, 0.2809, 0.25], ["Al", "4a", 0, 0, 0], ["O", "4c", 0, 0.5315, 0.25], ["H", "8f", 0, 0.3938, 0.6474], ["F", "4c", 0, 0.0016, 0.25], ["F", "8e", 0.1967, 0, 0], ["F", "8f", 0, 0.2238, 0.5]], "relaxed_in": "r²SCAN", "starting_structure": "a measured one from the Crystallography Open Database"}, "ground_state": {"method": "r²SCAN", "program": "our DFT code", "energy_above_hull_meV_per_atom": 0, "magnetic_order": "none"}, "notes_on_the_results": {"notes": ["Aligned by the mean electrostatic potential, HSE06's valence-band top lies 0.98 eV below r²SCAN's, and its conduction-band bottom 0.27 eV above r²SCAN's, whose gap is 7.11 eV with the supercell's settings. Unless it is said below, a deep level stays put while those edges move, so its depth changes by that edge's shift.", "The formation energies and levels are from single points in our DFT code with r²SCAN, at the same k-point, on the structures that VASP relaxed: the perfect cell's and the defect's at charges of +1, 0 and −1, and also as the trapped electron distorts it. The elements' energies are our DFT code's too, as the chemical potentials are. The structures, the spins, the orbitals that decide which states count and the relaxation that follows a capture are VASP's. So are r²SCAN's own gap and band edges above.", "The charges' crossing (+1/−1) lies 6.98 eV above the valence-band top.", "At a charge of +1, it has 6 F at 1.68 to 1.75 Å, where Al had 6 F at 1.78 to 1.87 Å. At a charge of −1, it has 5 F at 1.71 to 2.08 Å, where Al had 6 F at 1.78 to 1.87 Å (of which 1 F is now 3.15 Å away), and one F atom has moved 1.4 Å away from the defect's site. At a charge of 0 the defect has the localised electron. 44% of its orbital is on one Si, with 49% in all on five F nearby. The Si's 6 bonds to F, of 1.68 to 1.75 Å, lengthen by between 0.03 and 0.75 Å. A bond breaks between one F and one Si, which part from 1.75 to 2.50 Å.", "The following capture's numbers are only for information, and aren't settled, since the energy of one of its two charges isn't. At a charge of 0 the defect can capture a hole from the valence-band top, which frees 6.28 eV. The atoms then move, by 6.7 amu^½ Å in mass-weighted distance, and give 4.07 eV to phonons, so the emission peaks at 2.21 eV. Of that relaxation, 0.68 eV is the correction for the cell's size, mostly for the ions' polarisation beyond it. The motion and its forces are only those within the cell. By the forces that set off that motion, the phonons' mean energy is 51 meV, and so the Huang–Rhys factor is 81. That makes the band 1.07 eV wide at half its height in the cold, and 1.23 eV at 300 K. The two states' parabolas cross 0.30 eV up, which is the classical barrier to capture without light. Any error in HSE06's gap passes into these energies.", "At a charge of 0 the electron is loosely trapped. In our tests such ones came out up to 1.1 eV deeper than in HSE06, so that charge's energy and levels aren't settled.", "These numbers aren't settled, and are only for information. The charges that came out stable are +1, 0 and −1. With the Fermi level at the valence-band top, the formation energy came out at 3.38 eV at a charge of 0. A localised carrier's energy is from an orbital of the distorted cell without it, and moves with its band edge from r²SCAN to HSE06. Counted from the valence-band top, the runs put the level (+1/0) at 6.28 eV and the level (0/−1) at 7.69 eV.", "F₂, H₂ and O₂ are taken as no richer than at 1000 K and 1 bar, and all else is at 0 K. With the Fermi level less than 2.90 eV above the valence-band top its energy is below zero, so it would form until it had pushed the Fermi level back.", "Only the nearest neighbours are listed, so longer bonds may be left out. HSE06 often makes so wide a gap too narrow, by a few tenths of an eV or, in the widest, by over 2 eV, so levels may lie further from one edge or both than is given, and one just inside the true gap may be missed. The edges' error also passes into the formation energies of charged states, and of those with a shallow or localised carrier."]}, "run_times": {"this_property": ["Our DFT code, r²SCAN single point (22 atoms, 36 k-points): 26 s on 4 vCPUs (Intel Xeon).", "Our DFT code, HSE06 single point (22 atoms, 3×3×3 k-mesh): 17 s on 16 vCPUs (AMD EPYC).", "Our DFT code, r²SCAN single point with band energies (22 atoms, 64 k-points, bands at 4 k-points): 22 s on 4 vCPUs (Intel Xeon).", "Our DFT code, r²SCAN DFPT Γ-point phonons, permittivity and Born charges with their ground state (22 atoms, 36 k-points, further k-points of its own for the field's response): 30 s on 16 vCPUs (AMD EPYC).", "pydefect, finite-size charge corrections, 18 runs: 2 to 5 s each on 4 vCPUs, summing to 44 s.", "Our DFT code, r²SCAN single point, 5 runs (88 atoms, 1 k-point): from 28 s (charged cell) to 58 s (spin-polarised) on 4 vCPUs (Intel Xeon), summing to 3.3 min.", "Our DFT code, r²SCAN single point with band energies (22 atoms, 64 k-points, bands at 14 k-points): 22 s on 4 vCPUs (Intel Xeon).", "Its runs, timed or not, include those on the perfect crystal, and any on an element, but not those behind its hull of competing phases."]}}